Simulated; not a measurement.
{"formula": "GaAlCrF6", "space_group": "C2", "property": "infrared spectrum", "method": {"name": "r²SCAN+U (U = 1 eV on Cr), from the harmonic vibrations at Γ and the Born charges, with those charges from Berry phases, and with the electronic permittivity in HSE06", "program": "dft", "known_error": "In our tests of r²SCAN on 200 measured infrared and Raman lines of 41 crystals, half of the frequencies were within 1.6% and nine in ten within 7%, soft ones worst, but no intensity was compared with a measurement; none of those tests was on a magnet."}, "notes": ["In our tests HSE06's electronic permittivity was 5% below the measured one in MnO, and 7 to 25% below PBEsol+U's in four oxides.", "By symmetry, the optical modes are 11A + 13B, seen in both Raman and infrared spectra.", "Only a few kinds of bond are examined in naming a mode's motion, so it may also stretch others.", "The lines are at their harmonic, transverse frequencies. Stability away from Γ wasn't calculated. Intensities are areas, averaged over directions and for a mole of the formula as it's written. A relative one has the largest as 100. Brackets give the direction of the field that is absorbed. Only the main shares of the kinetic energy are given.", "The remaining notes are on the crystal's structure and ground state.", "In our tests on five chlorides and bromides, the gap in r²SCAN with a U was up to 1.5 eV too narrow. We have tested no fluoride, whose gap may be several eV too narrow.", "r²SCAN+U can choose the wrong magnetic order, or give one to a crystal that really has none."], "caution": "Some of these results are doubtful; see the notes after them.", "values": {"infrared_active_lines": 24, "strongest_line_cm-1": 565, "its_intensity_km_per_mol": 492, "total_intensity_km_per_mol": 2779, "highest_polar_longitudinal_frequency_cm-1": 663, "lines": [{"frequency_cm-1": 69, "symmetry": "B (⊥ b)", "relative_intensity": 34, "raman_active": true, "kinetic_energy": "Ga 68%, F 24%"}, {"frequency_cm-1": 76, "symmetry": "B (⊥ b)", "relative_intensity": 18, "raman_active": true, "kinetic_energy": "Ga 71%, F 22%"}, {"frequency_cm-1": 89, "symmetry": "A (∥ b)", "relative_intensity": 12, "raman_active": true, "kinetic_energy": "Ga 71%, F 19%"}, {"frequency_cm-1": 95, "symmetry": "B (⊥ b)", "relative_intensity": 2, "raman_active": true, "kinetic_energy": "F 82%, Cr 16%"}, {"frequency_cm-1": 115, "symmetry": "B (⊥ b)", "relative_intensity": 8, "raman_active": true, "kinetic_energy": "F 78%, Cr 16%"}, {"frequency_cm-1": 134, "symmetry": "A (∥ b)", "relative_intensity": 0, "raman_active": true, "kinetic_energy": "F 96%"}, {"frequency_cm-1": 145, "symmetry": "B (⊥ b)", "relative_intensity": 16, "raman_active": true, "kinetic_energy": "Cr 55%, F 38%"}, {"frequency_cm-1": 193, "symmetry": "A (∥ b)", "relative_intensity": 0, "raman_active": true, "kinetic_energy": "F 98%"}, {"frequency_cm-1": 226, "symmetry": "A (∥ b)", "relative_intensity": 6, "raman_active": true, "kinetic_energy": "F 95%"}, {"frequency_cm-1": 247, "symmetry": "B (⊥ b)", "relative_intensity": 9, "raman_active": true, "kinetic_energy": "F 83%"}, {"frequency_cm-1": 288, "symmetry": "A (∥ b)", "relative_intensity": 19, "raman_active": true, "kinetic_energy": "F 79%, Cr 20%"}, {"frequency_cm-1": 288, "symmetry": "B (⊥ b)", "relative_intensity": 13, "raman_active": true, "kinetic_energy": "F 66%, Cr 20%"}, {"frequency_cm-1": 338, "symmetry": "B (⊥ b)", "relative_intensity": 0, "raman_active": true, "kinetic_energy": "F 98%"}, {"frequency_cm-1": 339, "symmetry": "A (∥ b)", "relative_intensity": 0, "raman_active": true, "kinetic_energy": "F 83%"}, {"frequency_cm-1": 356, "symmetry": "B (⊥ b)", "relative_intensity": 7, "raman_active": true, "kinetic_energy": "F 95%"}, {"frequency_cm-1": 379, "symmetry": "B (⊥ b)", "relative_intensity": 11, "raman_active": true, "kinetic_energy": "F 78%, Al 19%"}, {"frequency_cm-1": 382, "symmetry": "A (∥ b)", "relative_intensity": 0, "raman_active": true, "kinetic_energy": "F 77%"}, {"frequency_cm-1": 435, "symmetry": "A (∥ b)", "relative_intensity": 41, "raman_active": true, "kinetic_energy": "F 82%"}, {"frequency_cm-1": 465, "symmetry": "B (⊥ b)", "relative_intensity": 43, "raman_active": true, "kinetic_energy": "F 75%, Cr 24%"}, {"frequency_cm-1": 467, "symmetry": "A (∥ b)", "relative_intensity": 44, "raman_active": true, "kinetic_energy": "F 87%"}, {"frequency_cm-1": 520, "symmetry": "A (∥ b)", "relative_intensity": 1, "raman_active": true, "kinetic_energy": "F 94%", "motion": "stretches Al–F"}, {"frequency_cm-1": 539, "symmetry": "B (⊥ b)", "relative_intensity": 94, "raman_active": true, "kinetic_energy": "Al 62%, F 35%", "motion": "stretches Al–F"}, {"frequency_cm-1": 565, "symmetry": "B (⊥ b)", "relative_intensity": 100, "raman_active": true, "kinetic_energy": "Al 61%, F 38%", "motion": "stretches Al–F"}, {"frequency_cm-1": 575, "symmetry": "A (∥ b)", "relative_intensity": 85, "raman_active": true, "kinetic_energy": "Al 52%, F 46%", "motion": "stretches Al–F"}]}, "structure": {"cell": {"a": 5.582, "b": 8.828, "c": 5.471, "beta": 90.83}, "sites": [["Ga", "2a", 0, 0, 0], ["Al", "2b", 0, 0.3118, 0.5], ["Cr", "2b", 0, 0.6501, 0.5], ["F", "4c", 0.1147, 0.4693, 0.6887], ["F", "4c", 0.1252, 0.176, 0.7085], ["F", "4c", 0.215, 0.8043, 0.6592]], "relaxed_in": "r²SCAN+U (U = 1 eV on Cr)", "starting_structure": "a calculated one from the Alexandria database"}, "ground_state": {"method": "r²SCAN+U", "program": "dft", "energy_above_hull_meV_per_atom": 162, "magnetic_order": "ferromagnetic", "kind_of_order_is_decided_in_this_method": false}, "notes_on_the_results": {"notes": ["The second strongest line, at 539 cm⁻¹, is 94% as strong as the strongest, so a small error could make them change places.", "The Born charges, as means over directions and each element's atoms, are 1.69 for Ga, 3.00 for Al, 2.19 for Cr and −1.15 for F. A line's dipole needn't follow from the mean Born charges, since their principal values run from 1.27 to 2.20 for Ga and from −1.99 to −0.61 for F.", "The remaining notes are on the crystal's structure and ground state.", "The magnetic order is undecided, since the lowest states are too close to rank with confidence.", "The gap depends on the order: in r²SCAN+U and on the same k-points, another state, with opposed spins and no net moment, has a gap that is 0.07 eV wider."]}, "run_times": {"this_property": ["r²SCAN+U finite-difference Γ-point phonons with their ground state (9 atoms, 5×5×5 k-mesh, spin-polarised): 2.8 min on 16 vCPUs (Intel Xeon).", "r²SCAN+U single point with Berry-phase polarisation, 7 runs (9 atoms, 6×6×6 k-mesh, spin-polarised): 35 to 56 s each on 4 vCPUs (Intel Xeon), summing to 5.0 min.", "r²SCAN+U single point with Berry-phase polarisation, 24 runs (9 atoms, 6×6×6 k-mesh, spin-polarised): 11 to 34 s each on 16 vCPUs (Intel Xeon), summing to 8.6 min.", "HSE06 single point (9 atoms, 32 k-points, spin-polarised): 52 s on 16 vCPUs (Intel Xeon).", "HSE06 DFPT permittivity and Born charges with their ground state (9 atoms, 32 k-points, further k-points of its own for the field's response, spin-polarised): 2.4 min on 16 vCPUs (Intel Xeon).", "Together these used 4.2 vCPU-hours."]}}